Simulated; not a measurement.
{"formula": "YbAgGe", "space_group": "P-62m", "property": "the elastic constants, and the bulk, shear and Young's moduli", "method": {"name": "small strains, starting from the crystal as relaxed in rev-vdW-DF2", "program": "VASP 6.6.1", "run_in": "rev-vdW-DF2", "as_run": ["VASP strained the relaxed crystal, in rev-vdW-DF2."], "in_general": "The cell is strained slightly along each independent direction, its atoms are relaxed, and the elastic constants are read from the stresses, in the ground state's own method and magnetic order. The moduli are Hill's means for a dense polycrystal at 0 K. They say how a perfect crystal gives at first, and nothing of when it yields or breaks. Our DFT code, VASP or ABINIT gives the forces and stresses, and our own scripts fit the constants to them. Outside our DFT code they also relax the atoms, and they correct VASP's stress for its cutoff."}, "notes": ["VASP strained the relaxed crystal, in rev-vdW-DF2."], "values": {"bulk_modulus_in_GPa": 74, "shear_modulus_in_GPa": 34, "Young's_modulus_in_GPa": 88}, "structure": {"cell": {"a": 7.099, "c": 4.233}, "sites": [["Yb", "3f", 0.4209, 0, 0], ["Ag", "3g", 0.7532, 0, 0.5], ["Ge", "1a", 0, 0, 0], ["Ge", "2d", "1/3", "2/3", 0.5]], "relaxed_in": "rev-vdW-DF2", "starting_structure": "a measured one from the Crystallography Open Database"}, "notes_on_the_results": {"notes": ["Elastic constants in GPa (atoms relaxed under strains of about 2%, x along a and y in the plane of a and b): C₁₁ = 109, C₁₂ = 48.2, C₁₃ = 62.4, C₃₃ = 100, C₄₄ = 51.0.", "A polycrystal, by Hill's mean: bulk modulus 73.8 GPa, shear modulus 33.6 GPa, Young's modulus 87.6 GPa, Poisson's ratio 0.30."]}, "run_times": {"this_calculation": ["The learned potential PET-OMat, finite-difference Hessian to precondition DFT's relaxation, 4 runs (9 atoms): 9 to 11 s each on 4 vCPUs (AMD EPYC), summing to 41 s.", "VASP, rev-vdW-DF2 relaxation in a fixed cell for the elastic constants, 4 runs (9 atoms, 896 k-points, 3 steps): 15 to 98 min each on 16 vCPUs, summing to 3.5 h.", "Together these used 56 vCPU-hours."]}}